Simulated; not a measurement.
{"formula": "Nb12In3Sb", "space_group": "Pmmm", "property": "electric field gradients and quadrupole couplings", "method": {"name": "r²SCAN", "program": "dft", "known_error": "In our tests on 74 crystals, none a known magnet or with a U, 83 quadrupole couplings lay typically 10% from the measured ones, but small ones can be far off, and in four salts with nearly degenerate d orbitals Fe's Mössbauer splittings were mostly 1.6 to 3 times too large."}, "notes": ["The gradients are for atoms at rest. Vzz is the tensor's principal value of largest size. A coupling is the size of eQVzz/h, for the isotope's tabulated quadrupole moment Q (Stone, IAEA, INDC(NDS)-0833, 2021). A site's number counts its element's sites in the structure's order.", "Spin–orbit coupling is left out, which can move the gradients at and beside In and Sb. In our tests it moved some heavy elements' by next to nothing, and Bi's in Bi₂Se₃ by over half.", "The gradients are those of the magnetic state, whose order, uneven filling of the orbitals or slight distortion can give a site a gradient or an asymmetry that the structure's symmetry forbids. Where it makes a site's atoms differ, the largest is given. An NQR line leaves out the hyperfine field of that order, which would split it."], "caution": "Some of these results are doubtful; see the notes after them.", "values": {"sites": {"Nb1": {"Vzz_1e21_V_per_m2": 7.5, "asymmetry": 0.18, "isotope": "93Nb", "quadrupole_coupling_size_MHz": 58.0, "highest_NQR_line_MHz": 9.64}, "Nb2": {"Vzz_1e21_V_per_m2": 5.79, "asymmetry": 0.45, "isotope": "93Nb", "quadrupole_coupling_size_MHz": 44.8, "highest_NQR_line_MHz": 7.34}, "Nb3": {"Vzz_1e21_V_per_m2": 8.92, "asymmetry": 0.02, "isotope": "93Nb", "quadrupole_coupling_size_MHz": 69.0, "highest_NQR_line_MHz": 11.5}, "Nb4": {"Vzz_1e21_V_per_m2": 4.32, "asymmetry": 0.57, "isotope": "93Nb", "quadrupole_coupling_size_MHz": 33.4, "highest_NQR_line_MHz": 5.42}, "Nb5": {"Vzz_1e21_V_per_m2": 7.29, "asymmetry": 0.17, "isotope": "93Nb", "quadrupole_coupling_size_MHz": 56.4, "highest_NQR_line_MHz": 9.37}, "In1": {"Vzz_1e21_V_per_m2": -0.96, "asymmetry": 0.86, "isotope": "115In", "quadrupole_coupling_size_MHz": 17.9, "highest_NQR_line_MHz": 2.79}, "In2": {"Vzz_1e21_V_per_m2": -0.15, "asymmetry": 0.12, "isotope": "115In", "quadrupole_coupling_size_MHz": 2.76, "highest_NQR_line_MHz": 0.46}, "Sb": {"Vzz_1e21_V_per_m2": 0.53, "asymmetry": 0.54, "Vzz_axis": "along b", "isotope": "121Sb", "quadrupole_coupling_size_MHz": 6.98, "highest_NQR_line_MHz": 1.99}}}, "structure": {"cell": {"a": 5.296, "b": 5.304, "c": 10.618}, "sites": [["Nb", "2m", 0, 0.2509, 0], ["Nb", "2n", 0, 0.2524, 0.5], ["Nb", "2s", 0.5, 0, 0.1223], ["Nb", "2s", 0.5, 0, 0.3757], ["Nb", "4x", 0.252, 0.5, 0.2515], ["In", "1f", 0.5, 0.5, 0], ["In", "2q", 0, 0, 0.2505], ["Sb", "1h", 0.5, 0.5, 0.5]], "relaxed_in": "r²SCAN", "starting_structure": "a calculated one from the Alexandria database"}, "ground_state": {"method": "r²SCAN", "program": "dft", "energy_above_hull_meV_per_atom": 31, "magnetic_order": "ferromagnetic", "kind_of_order_is_decided_in_this_method": false}, "notes_on_the_results": {"notes": ["At Sb, a coarser mesh of k-points changes the gradient by 5%.", "By Löwdin's projections, Sb's p orbital along the axis of Vzz holds 1.15 electrons, and the two across it 1.15 each on average. These counts move charge from anions to cations, so they compare only between sites with like neighbours, and to about 0.03 electron. In our tests an imbalance of under 0.2 electron followed the gradient poorly.", "At Nb1, Nb2, Nb3, Nb4, Nb5, In1 and In2, a coarser mesh of k-points may change the gradient by up to a quarter, or by 0.04 × 10²¹ V/m² where it is small.", "Where the asymmetry is near 1, Vzz's sign and axis say little.", "The remaining notes are on the crystal's structure and ground state.", "The magnetic order is undecided, since the lowest states are too close to rank with confidence. DFT often gives a metal weak moments that the real one lacks, so this one's may not be real."]}, "run_times": {"this_property": ["r²SCAN single point with electric field gradients, 2 runs (16 atoms, spin-polarised): 32 s (294 k-points) and 2.3 min (648 k-points) on 16 vCPUs.", "r²SCAN single point (16 atoms, 294 k-points, spin-polarised): 2.1 min on 16 vCPUs (Intel Xeon).", "Together these used 80 vCPU-minutes."]}}